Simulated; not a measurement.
{"formula": "BaSrSn4", "space_group": "F-43m", "property": "band gap", "method": {"name": "HSE06, without phonons or spin–orbit coupling, but for the values that name the coupling", "program": "dft", "known_error": "In our tests HSE06 closed several narrow gaps, of up to 0.3 eV, and an optical one of 0.75 eV. A zero can also be false where the real crystal has a lower symmetry."}, "caution": "The crystal's structure or ground state is in some doubt; see the notes after the results.", "structure": {"cell": {"a": 9.141}, "sites": [["Ba", "4a", 0, 0, 0], ["Sr", "4c", 0.25, 0.25, 0.25], ["Sn", "16e", 0.6306, 0.6306, 0.6306]], "relaxed_in": "r²SCAN", "starting_structure": "a calculated one from the Alexandria database"}, "values": {"band_gap_eV": 0.0, "band_gap_with_spin_orbit_eV": 0.0}, "ground_state": {"method": "r²SCAN", "program": "dft", "energy_above_hull_meV_per_atom": 134, "band_gap_eV": 0.0, "band_gap_with_spin_orbit_eV": 0.0, "magnetic_order": "none"}, "notes_on_the_results": {"notes": ["The valence and conduction bands overlap, by at least 0.29 eV.", "When HSE06 is made self-consistent with spin–orbit coupling, any gap is still under 0.05 eV.", "The remaining notes are on the crystal's structure and ground state.", "Another structure of this formula, one built by analogy with a form of BaSrSb₄, in space group P2/m, lies 129 meV per atom below the crystal."]}, "run_times": {"this_property": ["HSE06 single point with band energies (6 atoms, 5×5×5 k-mesh, bands at 8 k-points): 19 s on 16 vCPUs (AMD EPYC).", "HSE06+SOC single point with band energies (6 atoms, 5×5×5 k-mesh, bands at 4 k-points): 2.7 min on 16 vCPUs (AMD EPYC).", "Together these used 49 vCPU-minutes."]}}